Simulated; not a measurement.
{"property": "adsorption energy", "adsorbate": "AlMeCl2", "adsorbate_name": "dichloro(methyl)aluminium", "adsorbate_formula": "CH3AlCl2", "surface": "TiN(111), with a full layer of NH in the places of the next N", "series": ["Adsorption of the methylaluminium chlorides on TiN(111), with a full layer of NH in the places of the next N, changing the number of Cl", "Adsorption of compounds of Al on TiN(111), with a full layer of NH in the places of the next N, changing the ligands"], "definition": "The energy of the slab with one adsorbate, less those of the relaxed clean slab and the free adsorbate, so that a negative one means binding. It has no zero-point, thermal or spin–orbit term.", "method": "Plane-wave PAW DFT, with a dipole correction and Gaussian smearing of 0.2 eV, extrapolated to none. r²SCAN+rVV10 relaxed the slabs at a cutoff of 570 eV with a shifted 2×2 mesh, and their energies are single points with a shifted 3×3 mesh. rev-vdW-DF2 and vdW-DF2 each relaxed the lowest structure and its references again, with no search of its own (so a looser form may be lower in it) and with the slab scaled to its own lattice, at 510 eV (570 for vdW-DF2). The free adsorbate is in a box, at Γ with 0.01 eV of smearing. The DFT code's cutoffs are the middle of a smooth edge, and its single points have its search for lower electronic states. The slab's runs have no spin.", "slab": "The slab was cut from the bulk crystal, with 7 atomic layers, of which 4 are Ti. The lowest 3 are held at the bulk's places. A held layer of O covers its back. Its cell has 48 Ti, 48 N, 12 H and 12 O, and one adsorbate on one side, which is 1.08 per nm².", "search": "The learned potential PET-MAD with D3 and another learned potential proposed poses from 240 starts and 48 further moves. DFT took a few steps in 10 trials, and went on to relax 4. The search was for the whole molecule, and didn't look for its reactions, whose products may lie much lower. Starts were put in contact, so a barrier may lie between the gas and a structure here.", "known_errors": "This sort of face wasn't checked against measurements. On others r²SCAN+rVV10 mostly bound small adsorbates too strongly, with mean errors of 23% for atoms, radicals and CO on bare metals, 31% for other molecules there and 41% on bare conducting compounds. Against the RPA on its own structures, on Cu, Ru, Mo and TiN, r²SCAN+rVV10 bound molecules more strongly by 0.42 eV on average (44%, in 38 cases), and atoms and radicals by 0.45 eV (12%, in 17). rev-vdW-DF2 did so by 21% and 13%. In 70 random cases, two searches that were at least as thorough as this one differed by over 0.05 eV in five (by up to 1.2 eV, or about 50%), and in a sixth only one of them found a minimum with the molecule whole. So a lower structure is missed in a few per cent or more. In 25 cases, 1.3 to 2 times the area moved the energy by 0.02 eV on average (1%), and 0.19 at most. On ten metallic faces two more held layers moved CO's and O's energies by 0.06 eV on average (2%), and by 0.13 at most.", "notes": ["The full, ordered layer is an idealised ending.", "The energies count from a single molecule, but its vapour can be largely dimers or larger clusters, from which it would bind less strongly."], "adsorption_energy_eV": {"r²SCAN+rVV10": -1.69, "rev-vdW-DF2": -1.48, "vdW-DF2": -1.11}, "agreement": "The 3 functionals agree on the sign. They span 0.58 eV, or 34% of r²SCAN+rVV10's value.", "log10_of_the_desorption_rate_per_s": {"about": "Only an estimate, which takes the binding energy for the barrier. Its prefactor of 1e16 per second is assumed, and could be off by two or three powers of ten. Each 0.1 eV of error in the energy is about another, and r²SCAN+rVV10 mostly binds too strongly, so the true rate is probably higher, and may lie outside the range. A reaction may come first.", "150 °C": {"r²SCAN+rVV10": -4, "range_over_the_functionals": [-4, 3]}, "300 °C": {"r²SCAN+rVV10": 1, "range_over_the_functionals": [1, 6]}}, "in_r²SCAN+rVV10": {"geometry": {"about": "A bond here is a distance within 0.4 Å of the sum of two covalent radii, or 0.3 Å with H.", "binding": "Its Al is bonded to 1 N of the surface. It accepts 3 hydrogen bonds. Within the slab 1 Ti–H bond formed.", "bonds_to_the_surface": {"adsorbate Al (which had bonds to 1 C and 2 Cl) to surface N (which had bonds to 1 H and 3 Ti)": {"ang": [1.93], "bond_index_ICOBI": [0.58]}}, "hydrogen_bonds_ang": [{"surface N–H···Cl": 2.34}, {"surface N–H···Cl": 2.37}, {"surface N–H···Cl": 2.45}], "height_of_its_lowest_Al_over_the_outermost_N_ang": 2.1, "its_most_changed_bonds_free_and_adsorbed_ang": {"Al–Cl": [[2.087, 2.2], [2.087, 2.192]], "Al–C": [[1.923, 1.962]], "C–H": [[1.09, 1.096], [1.093, 1.095], [1.092, 1.093]]}, "angles_free_and_adsorbed_deg": {"at its bonded Al": [[116.7, 121.2, 122.1], [104.1, 107.5, 109.1]]}, "largest_move_in_the_slab_but_for_H_ang": {"N": 0.23}, "shortest_distance_to_its_periodic_images_ang": 6.22}, "parts_of_the_energy_eV": {"straining_the_slab": 1.03, "straining_the_adsorbate": 1.05, "between_its_periodic_images_without_the_slab": 0.0, "joining_the_two_in_those_shapes": -3.77}, "rVV10's_term_within_the_whole_eV": -0.43, "bader_charges_e": {"net_on_the_adsorbate's_atoms": 0.02, "at_its_closest_bonds_before_and_after": {"adsorbate Al (which had bonds to 1 C and 2 Cl)": [2.39, 2.44], "surface N (which had bonds to 1 H and 3 Ti)": [-1.45, -1.75]}}, "dipole_of_the_free_adsorbate_debye": 2.0, "work_function_clean_and_covered_eV": [2.49, 4.64], "other_relaxed_structures": [{"binding": "Its Al is bonded to 1 N of the surface. It accepts 2 hydrogen bonds. Within the slab 1 Ti–H bond formed.", "closest_bonds": ["adsorbate Al (which had bonds to 1 C and 2 Cl) to surface N (which had bonds to 1 H and 3 Ti), 1.93 Å"], "energy_from_the_same_zero_eV": -1.66}, {"binding": "Its Al is bonded to 1 N of the surface. It accepts 4 hydrogen bonds. Within the slab 1 Ti–H bond formed.", "closest_bonds": ["adsorbate Al (which had bonds to 1 C and 2 Cl) to surface N (which had bonds to 1 H and 3 Ti), 1.94 Å"], "energy_from_the_same_zero_eV": -1.65}], "structure": {"about": "In Å, from the slab's nearest atom, with z along the outward normal.", "cell_ang": [[10.347, 0.0, 0.0], [-5.174, 8.961, 0.0], [0.0, 0.0, 31.0]], "adsorbate": ["Al -0.39 -0.16 1.88", "C -1.49 -1.57 2.69", "H -1.16 -1.63 3.73", "H -1.42 -2.58 2.28", "H -2.56 -1.31 2.74", "Cl -1.12 1.76 2.64", "Cl 1.66 -0.31 2.68"], "nearest_atoms_of_the_slab": ["N 0.00 0.00 0.00", "H -2.62 -1.50 0.76", "H 0.00 -2.96 0.78", "H 0.94 0.34 0.29", "H -2.53 1.62 0.77", "H 2.53 -1.40 0.77", "H -0.08 2.95 0.76", "H -2.61 -4.46 0.79", "H 2.59 1.53 0.79", "N -0.02 -2.96 -0.24", "N -2.60 -1.45 -0.25", "N -2.60 1.55 -0.25", "N 2.57 -1.45 -0.25", "N -2.60 -4.44 -0.23", "N -0.02 3.05 -0.25", "Ti -1.73 0.06 -1.27", "N 2.56 1.53 -0.23", "H -5.22 0.04 0.78", "Ti -1.74 -2.94 -1.30", "H -2.58 4.49 0.78", "Ti 0.84 -1.48 -1.31", "H -5.22 -2.95 0.79", "Ti 0.85 1.60 -1.36"]}}, "as_the_other_functionals_relaxed_it": {"rev-vdW-DF2": {"lattice_longer_by_percent": 0.1, "bond_from_its_Al_to_N_ang": 1.94}, "vdW-DF2": {"lattice_longer_by_percent": 2.5, "binding": "Its Al is bonded to 1 N of the surface. It accepts 2 hydrogen bonds. Within the slab 1 Ti–H bond formed.", "bond_from_its_Al_to_N_ang": 1.98}}, "orbital_levels_from_the_vacuum_eV": {"about": "An empty level within 1.2 eV of the vacuum is left out.", "r²SCAN+rVV10": {"free_adsorbate": {"highest_filled": -7.84, "lowest_empty": -1.33}}}, "runs_below": "They are those on the slab with its adsorbate, and any that ran out of memory. The references' had like inputs, and are left out with their warnings. The first steps were stopped after six on purpose, which the DFT code can call a failure.", "run_times": ["relaxations with a learned potential, and not DFT (127 atoms): 39 s on one shared H100.", "search for poses with the learned potential PET-MAD-S 1.6.0 and D3 (127 atoms): 989 s on 16 vCPUs (Intel Xeon).", "r²SCAN+rVV10 first steps from several poses in the DFT code, 3 runs (127 atoms): 748 to 2,894 s each on 8 vCPUs (AMD EPYC, Intel Xeon).", "r²SCAN+rVV10 relaxation, 2 runs (127 atoms): 130 to 251 s each on 8 vCPUs (AMD EPYC, Intel Xeon).", "run in the DFT code that needed more memory, 2 runs: 398 to 1,623 s each on 8 vCPUs (AMD EPYC, Intel Xeon).", "r²SCAN+rVV10 single point (127 atoms): 667 s on 16 vCPUs (AMD EPYC).", "r²SCAN+rVV10 single point, 3 runs (127 atoms): 700 to 1,180 s each on 8 vCPUs (AMD EPYC, Intel Xeon).", "rev-vdW-DF2 relaxation (127 atoms): 200 s on 8 vCPUs (AMD EPYC).", "rev-vdW-DF2 single point (127 atoms): 497 s on 8 vCPUs (Intel Xeon).", "vdW-DF2 relaxation (127 atoms): 527 s on 8 vCPUs (AMD EPYC).", "vdW-DF2 single point (127 atoms): 73 s on 16 vCPUs (AMD EPYC)."]}